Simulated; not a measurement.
{"formula": "NaSb3F10", "space_group": "P6_3", "property": "relaxed structure and formation energy", "method": {"name": "r²SCAN", "program": "our DFT code", "known_error": "On oxides and halides in our tests, it missed measured formation enthalpies by 0.07 eV per atom and volumes by 1% on average. Its competing phases and elements may have used any of our builds. Put on one zero, their energies agreed within 0.13 meV per atom in nine of ten, but about one magnetic run in fifty ended in another state."}, "notes": ["A learned potential took the relaxation's first steps, and DFT finished it. No distortion of lower symmetry was looked for, except any that an order of spins or orbitals brings, so the crystal may be unstable against one.", "The values with spin–orbit coupling rest on a further run, with no atom moved. All the others leave it out. In our tests on six compounds, our DFT code and VASP differed by 0.01 eV per atom on average in the coupling's effect on the formation energy.", "The hull is built from a list of measured and predicted phases of these elements, in the same method. Most of those were relaxed by a learned potential and then loosely by DFT, which in a few left the potential's cell as it was.", "A label such as F1 counts that element's sites, in the structure's order.", "The formation energy is relative to bcc Na, rhombohedral Sb and F₂ molecules.", "Our list of phases has no other structure of this formula, so none was compared.", "The gap of a halide in r²SCAN is typically 25 to 35% too narrow, by our tests."], "structure": {"cell": {"a": 8.226, "c": 7.634}, "sites": [["Na", "2b", "1/3", "2/3", 0], ["Sb", "6c", 0.1193, 0.3398, 0.4137], ["F", "2b", "1/3", "2/3", 0.4231], ["F", "6c", 0.0367, 0.5426, 0.8816], ["F", "6c", 0.1107, 0.8861, 0.8241], ["F", "6c", 0.1922, 0.3951, 0.1691]], "relaxed_in": "r²SCAN", "before_relaxation": {"source": "a measured one from the Crystallography Open Database", "space_group": "P6_3", "cell": {"a": 8.285, "c": 7.6}, "sites": [["Na", "2b", "1/3", "2/3", 0], ["Sb", "6c", 0.1163, 0.3406, 0.417], ["F", "2b", "1/3", "2/3", 0.422], ["F", "6c", 0.035, 0.544, 0.886], ["F", "6c", 0.111, 0.882, 0.827], ["F", "6c", 0.189, 0.393, 0.173]]}}, "values": {"formation_energy_eV_per_atom": -2.586, "energy_above_hull_meV_per_atom": 0, "cohesive_energy_eV_per_atom": 3.84, "band_gap_eV": 5.5, "gap_is_direct": true, "least_direct_gap_eV": 5.5, "density_g_per_cm3": 4.29, "volume_Å3_per_atom": 15.98, "magnetic_order": "none", "formation_energy_with_spin_orbit_eV_per_atom": -2.576, "band_gap_with_spin_orbit_eV": 5.43, "least_direct_gap_with_spin_orbit_eV": 5.43, "dimensions_of_bonding": 3, "is_polar": true, "nearest_neighbours_Å": {"Sb–F": 1.94, "Na–F": 2.31}, "neighbours": {"Na": "6 F (3 at 2.31 and 3 at 2.33 Å) [NaF₆ octahedron, angles 78 to 106°]", "Sb": "5 F (3 at 1.94 to 2.00 and 2 at 2.37 to 2.53 Å) [2 more F at 3.01 to 3.05 Å]", "F1": "3 Sb at 2.37 Å", "F2": "1 Sb at 1.97 Å and 1 Na at 2.31 Å", "F3": "2 Sb at 2.00 and 2.53 Å (140° apart)", "F4": "1 Sb at 1.94 Å and 1 Na at 2.33 Å"}, "shortest_distances_of_other_pairs_Å": {"Na–Sb": 3.76}, "lowest_mixture_of_other_formulas": [{"formula": "Na3Sb5F18", "space_group": "P2_1/c", "share_of_atoms": 0.619, "formation_energy_eV_per_atom": -2.635, "structure_is_from": "the Materials Project"}, {"formula": "SbF3", "space_group": "Ama2", "share_of_atoms": 0.381, "formation_energy_eV_per_atom": -2.482, "structure_is_from": "the Materials Project"}], "energy_above_that_mixture_meV_per_atom": -9}, "measured": ["Measured at an unlisted temperature: a = 8.285 Å and c = 7.600 Å (Fourcade et al., Acta Crystallographica B 31, 2322, 1975; COD 2106678). The relaxed volume is 1.0% smaller. In the measured cell, the relaxed fractional coordinates put every atom within 0.04 Å of its measured place.", "The measured optical gap is 5 eV, at an unstated temperature, taken here to be of the form with space group P6_3 (quoted by Feng et al., Journal of Materials Chemistry C, 2014).", "Measured: band gap 5.0 eV.", "Measured: density 4.23 g/cm³ (measured density).", "Measured: optical gap 5.0 eV (at an unstated temperature).", "Measured: volume 16.14 Å³/atom (diffraction)."], "notes_on_the_results": {"notes": ["Through its 6 F, Na shares corners with 6 Sb. Through its 5 F, Sb shares corners with 2 Na and 4 Sb (Sb–F–Sb 120 to 140°).", "The relaxed crystal is itself among the listed phases, one from the Materials Project, and the Materials Project or the COD lists a sample in its space group.", "No moments survive from a start with parallel spins.", "The band gap is direct, at a point near k = (0, 0, 0.16). The conduction bands are as low at Γ, to within 0.01 eV. Here k is in the reciprocal axes of the conventional cell."]}, "run_times": {"relaxation_and_ground_state": ["The learned potential PET-MAD, first guess at the structure, which DFT may not use (28 atoms): 11 s on 4 vCPUs (AMD EPYC).", "Our DFT code, r²SCAN single point, 2 runs (28 atoms, 3×3×3 k-mesh): 21 s and 28 s (spin-polarised) on 4 vCPUs (AMD EPYC).", "Our DFT code, r²SCAN single point (28 atoms, 5×5×5 k-mesh): 13 s on 16 vCPUs (AMD EPYC).", "Our DFT code, r²SCAN relaxation (28 atoms, 3×3×3 k-mesh, 6 steps): 18 s on 16 vCPUs (AMD EPYC).", "Our DFT code, r²SCAN single point with band energies (28 atoms, 3×3×3 k-mesh, bands at 49 k-points): 26 s on 16 vCPUs (AMD EPYC).", "Our DFT code, r²SCAN single point with band energies (28 atoms, 3×3×3 k-mesh, bands at 11 k-points): 33 s on 4 vCPUs (AMD EPYC).", "Our DFT code, r²SCAN+SOC single point with band energies (28 atoms, 3×3×3 k-mesh, bands at 11 k-points): 37 s on 16 vCPUs (AMD EPYC).", "Together these used 31 vCPU-minutes."]}}